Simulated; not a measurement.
{"formula": "Ba4TeSeS2", "space_group": "P2/m", "property": "electric field gradients and quadrupole couplings", "method": {"name": "r²SCAN+rVV10", "program": "dft", "known_error": "In our tests on 74 crystals, 83 quadrupole couplings of various elements lay typically 10% from the measured ones, and within 25% four times in five, though small ones can be far off."}, "notes": ["The gradients are for atoms at rest. Vzz is the tensor's principal value of largest size. A coupling is the size of eQVzz/h, for the isotope's tabulated quadrupole moment Q (Stone, IAEA, INDC(NDS)-0833, 2021). A site's number counts its element's sites in the structure's order.", "Spin–orbit coupling is left out, which can move the gradients at and beside Te. In our tests it moved some heavy elements' by next to nothing, and Bi's in Bi₂Se₃ by over half.", "The remaining notes are on the crystal's structure and ground state.", "The gap in r²SCAN+rVV10 is typically 20 to 30% too narrow, by our tests.", "With spin–orbit coupling a gap in r²SCAN+rVV10 is usually too narrow, so it needn't be nearer the real one than the gap without."], "values": {"sites": {"Ba1": {"Vzz_1e21_V_per_m2": -1.25, "asymmetry": 0.13, "isotope": "137Ba", "quadrupole_coupling_size_MHz": 7.12, "highest_NQR_line_MHz": 3.57}, "Ba2": {"Vzz_1e21_V_per_m2": 1.34, "asymmetry": 0.78, "isotope": "137Ba", "quadrupole_coupling_size_MHz": 7.64, "highest_NQR_line_MHz": 4.19}, "Te": {"Vzz_1e21_V_per_m2": 2.01, "asymmetry": 0.43}, "Se": {"Vzz_1e21_V_per_m2": 1.87, "asymmetry": 0.37}, "S1": {"Vzz_1e21_V_per_m2": -0.68, "asymmetry": 0.69, "Vzz_axis": "at 51° to its shortest bond (to Ba)", "isotope": "33S", "quadrupole_coupling_size_MHz": 1.15, "highest_NQR_line_MHz": 0.618}, "S2": {"Vzz_1e21_V_per_m2": -0.47, "asymmetry": 0.62, "Vzz_axis": "at 50° to its shortest bond (to Ba)", "isotope": "33S", "quadrupole_coupling_size_MHz": 0.787, "highest_NQR_line_MHz": 0.418}}}, "structure": {"cell": {"a": 8.081, "b": 4.663, "c": 8.099, "beta": 109.42}, "sites": [["Ba", "2m", 0.2521, 0, 0.7372], ["Ba", "2n", 0.2626, 0.5, 0.2683], ["Te", "1a", 0, 0, 0], ["Se", "1e", 0.5, 0.5, 0], ["S", "1f", 0, 0.5, 0.5], ["S", "1g", 0.5, 0, 0.5]], "relaxed_in": "r²SCAN+rVV10", "starting_structure": "a calculated one from the Alexandria database"}, "ground_state": {"method": "r²SCAN+rVV10", "program": "dft", "energy_above_hull_meV_per_atom": 29, "magnetic_order": "none"}, "notes_on_the_results": {"notes": ["By Löwdin's projections, S1's p orbital along the axis of Vzz holds 1.63 electrons, and the two across it 1.62 each on average; S2's p orbital along the axis of Vzz holds 1.62 electrons, and the two across it 1.61 each on average. These counts move charge from anions to cations, so they compare only between sites with like neighbours, and to about 0.03 electron. In our tests an imbalance of under 0.2 electron followed the gradient poorly."]}, "run_times": {"this_property": ["r²SCAN+rVV10 single point with electric field gradients (8 atoms, 128 k-points): 23 s on 4 vCPUs (AMD EPYC).", "r²SCAN+rVV10 single point (8 atoms, 128 k-points): 24 s on 4 vCPUs (AMD EPYC).", "Together these used 3.1 vCPU-minutes."]}}